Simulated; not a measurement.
{"material": "amorphous SiO₂/largely crystalline HfO₂ with an oxide layer of 75% Sc and 25% Gd", "family": "dipole layers between amorphous silica and largely crystalline hafnia", "design": {"dopant": "Sc", "codopant": "Gd", "share": 25}, "added_cations_1e14_per_cm2": {"Gd": 1.81, "Sc": 5.44}, "method": "Learned potentials made this structure. NEP89 quenched the two films, and PET-MAD relaxed them, and then, with every mass set to 25 u, melted the middle of the stack at 5000 K, held it at 3200 K for 4.5 ps, cooled it to 1400 K in 9 ps and then to 100 K, and relaxed it. r²SCAN in VASP at 420 eV (PAW, Γ point, dipole correction) then relaxed it for up to 12 steps, towards 0.12 eV/Å. Atoms tagged 0 stayed where the potentials put them, and those tagged 2 moved as one body. A threshold shift is the vacuum step of a blank, which is the same stack with a layer of HfO₂, less this stack's. The learned potential is poor for open 4f shells, so it melted Y in place of Gd, and only the DFT relaxation tells the two apart. There Gd is trivalent, with its 4f electrons held in the core, so their levels are left out of the gap. Our DFT code has no PAW file of Eu, Gd or Yb with 4f in the core, so VASP calculated these cells. The undoped ones are our DFT code's.", "check_against_measurements": "This method missed its check: for six elements, differences between mean shifts were 0.32 V off, where 0.25 was allowed and predicting no change gives 0.44. That supports a large change's direction, and not its size. The other quantities are unchecked. Measured with Gd alone, in other stacks: about −0.35 V from a cap of unknown dose, though +0.11 V without the gate's silicon overlayer (Caraveo-Frescas et al., Applied Physics Letters, 2012). Measured with Sc alone, in other stacks: −0.05 V for a whole film of its oxide, with fixed charge taken out (Adachi et al., ECS Transactions 11(4), 157, 2007).", "limits": "There is no silicon channel, gate metal or fixed charge, and the layer was put at the interface by hand. The potentials have no explicit long-range electrostatics. PET-MAD's energies favour large dipoles more than r²SCAN's do, so it probably exaggerates differences between layers. The slab's free faces can set its gap. The melt's height is fixed by an assumed volume for each oxide, which the added thickness mostly repeats.", "note": "This is one small glass. Its step scatters from glass to glass by 0.6 to 1.2 V, depending on the layer, so only the mean of many is a prediction. A state's shares are of its weight inside VASP's PAW spheres, and another division would give other shares.", "zero_of_the_shifts": "The blank only adds HfO₂ to HfO₂, which should shift nothing, yet its vacuum step lies 0.26 ± 0.05 V from that of the stack with no layer, for an unknown cause. So the zero of these shifts is unsure by about that much, and those from the blank were mostly more negative than the measured ones.", "threshold_shift_of_all_cells_V": {"mean": -0.302, "standard_error": 0.073, "cells": 128, "mean_from_the_stack_with_no_layer": -0.037}, "r2SCAN": {"vacuum_step_hafnia_less_silica_eV": -1.121, "slab_gap_eV": 4.316, "highest_filled_state_shares": {"O": 0.95, "Si": 0.0, "Hf": 0.01, "Sc": 0.01, "Gd": 0.04}, "lowest_empty_state_shares": {"O": 0.14, "Si": 0.0, "Hf": 0.85, "Sc": 0.01, "Gd": 0.0}, "threshold_shift_V": -0.708, "largest_force_left_eV_per_angstrom": 0.087, "dopants": {"Gd": {"effective_coordination_number": 4.39, "oxygen_bond_angstrom": 2.24, "share_of_its_oxygens_on_Si": 0.56, "share_of_its_oxygens_on_Hf": 0.44}, "Sc": {"effective_coordination_number": 5.12, "oxygen_bond_angstrom": 2.101, "share_of_its_oxygens_on_Si": 0.54, "share_of_its_oxygens_on_Hf": 0.5}}, "Si_O_Si_bridges": 41, "oxygens_on_one_Si": 14, "O_O_bonds": 0}, "structure_from_the_learned_potentials": {"cell_angstrom": [10.5, 10.5, 29.0], "elements": "O O Si O O Si O O O O Si Si O Si O O Si Si Si O Si O O O Si Si O O O O Si Si O O O O Si O O O O O Si O Si Si O Si O O O O Si O O O O O O O O Si O Si Si Si O O Si O O O O O Hf O O O O O O Hf Hf Hf Hf O Hf Hf O O O O O O O Hf O Hf O O O O O O Hf O Hf Hf O O Hf O Hf O O O O O Hf Hf Hf O O Hf O O O Hf O O O Hf Hf O O Hf O O O O Hf Hf O O Sc O Sc Sc O O O O Gd O Sc Sc Gd O O Sc O O O O", "tags": "10011100110111100111001010010100011010000001010000110001011001111111010121122121211112211111222221211221122211222122111111112222111221221211222211111111111111111111", "positions_angstrom": [[2.312, 3.053, 12.01], [4.109, 6.675, 7.432], [1.584, 4.051, 7.955], [7.65, 1.595, 11.023], [8.762, 3.614, 12.252], [2.704, 4.172, 10.895], [2.352, 7.379, 5.678], [8.678, 5.124, 7.572], [2.71, 1.242, 10.206], [8.801, 3.49, 9.644], [1.629, 8.667, 6.399], [7.309, 4.297, 12.459], [0.317, 10.069, 12.86], [2.154, 8.614, 9.558], [6.464, 10.076, 12.305], [1.655, 8.47, 8.025], [7.398, 9.168, 8.488], [3.415, 6.875, 11.555], [6.699, 0.33, 10.889], [3.572, 0.063, 17.696], [3.836, 0.393, 6.256], [2.869, 3.189, 7.487], [1.374, 1.712, 13.741], [0.127, 3.354, 7.79], [2.443, 2.919, 13.684], [7.943, 5.652, 6.208], [7.91, 9.407, 5.388], [1.021, 9.263, 10.571], [6.96, 10.434, 7.568], [0.932, 7.468, 12.644], [5.672, 6.67, 7.851], [6.789, 10.482, 5.947], [5.194, 10.15, 5.706], [3.559, 9.392, 9.642], [2.787, 5.44, 11.931], [5.534, 3.272, 6.613], [0.193, 8.703, 11.954], [0.074, 8.82, 5.911], [6.182, 8.06, 8.547], [6.534, 6.389, 6.52], [7.602, 4.289, 5.335], [2.514, 9.981, 6.005], [3.943, 3.288, 6.257], [5.01, 6.519, 11.086], [9.007, 8.393, 6.114], [3.7, 8.237, 14.371], [3.984, 0.674, 7.862], [2.973, 6.073, 6.426], [8.116, 2.613, 7.238], [3.692, 1.853, 5.503], [10.283, 1.798, 10.992], [1.741, 4.264, 9.602], [9.042, 3.619, 8.086], [3.614, 4.779, 5.603], [7.008, 1.477, 5.302], [6.734, 4.507, 10.972], [8.846, 6.849, 5.561], [9.167, 8.288, 11.685], [9.549, 2.213, 15.934], [8.65, 8.45, 7.712], [5.913, 5.393, 8.819], [3.885, 0.477, 9.465], [5.349, 0.743, 10.126], [8.926, 2.593, 10.974], [5.414, 2.99, 14.504], [5.425, 5.094, 10.311], [10.405, 9.008, 15.759], [3.97, 2.42, 14.021], [7.038, 2.917, 6.072], [7.494, 9.64, 10.024], [1.665, 5.462, 7.177], [6.344, 3.25, 13.205], [0.526, 5.958, 23.691], [7.252, 5.774, 13.102], [3.126, 4.205, 19.43], [8.166, 7.699, 21.682], [5.446, 0.704, 21.878], [1.981, 2.811, 18.546], [8.211, 2.447, 23.637], [4.269, 6.025, 20.028], [0.521, 2.458, 23.696], [5.32, 9.574, 18.092], [2.899, 7.622, 19.553], [0.313, 6.189, 18.122], [8.421, 8.453, 16.01], [0.519, 9.46, 23.698], [6.919, 4.198, 23.264], [8.212, 7.575, 19.579], [6.304, 0.391, 19.17], [2.224, 4.258, 14.534], [10.042, 4.24, 18.056], [1.779, 5.773, 19.451], [8.167, 4.196, 21.679], [8.211, 9.444, 23.643], [5.446, 4.204, 21.874], [1.668, 7.709, 23.269], [0.196, 0.706, 21.88], [7.849, 1.446, 16.505], [2.916, 7.715, 21.682], [4.098, 4.845, 17.733], [1.108, 0.417, 18.884], [8.166, 0.695, 21.684], [5.446, 7.707, 21.876], [9.405, 2.354, 20.045], [5.549, 6.283, 18.254], [0.194, 7.708, 21.882], [4.331, 2.454, 22.163], [6.917, 7.699, 23.267], [4.52, 9.571, 14.624], [5.299, 4.412, 15.276], [1.666, 0.708, 23.272], [8.216, 5.943, 23.637], [9.582, 2.453, 22.166], [8.405, 10.492, 14.973], [5.77, 2.452, 23.691], [2.962, 9.46, 23.642], [6.946, 8.236, 14.272], [7.601, 2.684, 18.176], [8.517, 4.089, 19.335], [8.172, 0.71, 19.587], [0.28, 1.932, 17.717], [6.696, 9.855, 16.633], [4.11, 7.771, 17.926], [2.92, 0.863, 19.438], [2.917, 4.206, 21.678], [2.967, 5.959, 23.632], [2.964, 2.462, 23.64], [9.584, 5.952, 22.165], [9.123, 0.519, 17.835], [1.354, 8.098, 18.405], [6.356, 8.081, 19.111], [9.58, 9.455, 22.169], [6.915, 0.699, 23.269], [3.845, 9.479, 20.016], [5.773, 5.952, 23.688], [4.334, 5.955, 22.16], [9.525, 5.999, 20.001], [0.196, 4.203, 21.88], [1.435, 5.965, 16.485], [8.992, 9.407, 20.053], [1.671, 4.206, 23.267], [4.329, 9.456, 22.167], [5.769, 9.452, 23.695], [2.917, 0.713, 21.685], [1.354, 1.024, 11.674], [6.181, 1.775, 15.285], [3.308, 5.256, 15.856], [6.409, 6.289, 14.904], [6.672, 6.878, 16.721], [7.115, 5.565, 19.243], [2.581, 7.202, 10.208], [4.077, 2.493, 20.047], [0.545, 7.043, 14.698], [9.176, 7.534, 17.81], [6.324, 10.203, 14.405], [1.714, 9.519, 16.926], [7.208, 7.902, 12.109], [2.318, 8.4, 15.194], [1.174, 0.841, 16.318], [10.429, 0.508, 14.74], [4.225, 4.033, 10.334], [8.955, 6.814, 15.104], [4.353, 6.806, 14.903], [3.61, 7.973, 12.72]]}, "structure_after_r2SCAN": {"cell_angstrom": [10.5, 10.5, 29.0], "elements": "O O Si O O Si O O O O Si Si O Si O O Si Si Si O Si O O O Si Si O O O O Si Si O O O O Si O O O O O Si O Si Si O Si O O O O Si O O O O O O O O Si O Si Si Si O O Si O O O O O Hf O O O O O O Hf Hf Hf Hf O Hf Hf O O O O O O O Hf O Hf O O O O O O Hf O Hf Hf O O Hf O Hf O O O O O Hf Hf Hf O O Hf O O O Hf O O O Hf Hf O O Hf O O O O Hf Hf O O Sc O Sc Sc O O O O Gd O Sc Sc Gd O O Sc O O O O", "tags": "10011100110111100111001010010100011010000001010000110001011001111111010121122121211112211111222221211221122211222122111111112222111221221211222211111111111111111111", "positions_angstrom": [[2.319, 2.912, 11.988], [4.109, 6.675, 7.432], [1.584, 4.051, 7.955], [7.675, 1.535, 11.016], [8.836, 3.533, 12.201], [2.689, 4.05, 10.884], [2.352, 7.379, 5.678], [8.678, 5.124, 7.572], [2.72, 1.133, 10.199], [8.815, 3.453, 9.637], [1.629, 8.667, 6.399], [7.346, 4.135, 12.407], [0.247, 9.902, 12.817], [2.201, 8.53, 9.548], [6.502, 9.981, 12.305], [1.655, 8.47, 8.025], [7.398, 9.168, 8.488], [3.422, 6.743, 11.548], [6.723, 0.268, 10.904], [3.683, -0.322, 17.696], [3.836, 0.393, 6.256], [2.869, 3.189, 7.487], [1.492, 1.448, 13.709], [0.127, 3.354, 7.79], [2.542, 2.675, 13.637], [7.943, 5.652, 6.208], [7.91, 9.407, 5.388], [1.071, 9.148, 10.581], [6.96, 10.434, 7.568], [0.959, 7.318, 12.607], [5.672, 6.67, 7.851], [6.789, 10.482, 5.947], [5.194, 10.15, 5.706], [3.609, 9.308, 9.61], [2.781, 5.314, 11.924], [5.534, 3.272, 6.613], [0.192, 8.534, 11.914], [0.074, 8.82, 5.911], [6.182, 8.06, 8.547], [6.534, 6.389, 6.52], [7.602, 4.289, 5.335], [2.514, 9.981, 6.005], [3.943, 3.288, 6.257], [5.019, 6.374, 11.097], [9.007, 8.393, 6.114], [3.734, 8.02, 14.382], [3.984, 0.674, 7.862], [2.973, 6.073, 6.426], [8.116, 2.613, 7.238], [3.692, 1.853, 5.503], [10.313, 1.682, 10.9], [1.72, 4.212, 9.605], [9.042, 3.619, 8.086], [3.614, 4.779, 5.603], [7.008, 1.477, 5.302], [6.682, 4.292, 10.947], [8.846, 6.849, 5.561], [9.193, 8.081, 11.566], [9.615, 1.933, 15.975], [8.65, 8.45, 7.712], [5.913, 5.393, 8.819], [3.912, 0.404, 9.457], [5.368, 0.666, 10.139], [8.973, 2.503, 10.93], [5.51, 2.759, 14.471], [5.418, 4.97, 10.283], [10.447, 8.735, 15.759], [4.093, 2.188, 13.898], [7.038, 2.917, 6.072], [7.536, 9.612, 10.021], [1.665, 5.462, 7.177], [6.494, 3.042, 13.22], [0.653, 5.549, 23.636], [7.26, 5.616, 13.02], [3.256, 3.805, 19.391], [8.293, 7.29, 21.627], [5.572, 0.294, 21.822], [2.069, 2.42, 18.579], [8.337, 2.038, 23.582], [4.404, 5.618, 19.996], [0.647, 2.049, 23.641], [5.42, 9.174, 18.08], [3.022, 7.214, 19.514], [0.429, 5.834, 18.123], [8.496, 8.192, 16.002], [0.646, 9.051, 23.643], [7.045, 3.789, 23.209], [8.326, 7.181, 19.533], [6.432, -0.021, 19.138], [2.32, 3.983, 14.532], [10.159, 3.867, 18.055], [1.921, 5.371, 19.396], [8.293, 3.787, 21.624], [8.337, 9.035, 23.588], [5.572, 3.794, 21.819], [1.795, 7.3, 23.214], [0.322, 0.297, 21.825], [7.923, 1.144, 16.51], [3.043, 7.306, 21.627], [4.209, 4.468, 17.707], [1.221, 0.024, 18.824], [8.293, 0.286, 21.629], [5.572, 7.298, 21.821], [9.546, 1.948, 19.987], [5.674, 5.892, 18.238], [0.32, 7.299, 21.827], [4.457, 2.045, 22.108], [7.043, 7.29, 23.212], [4.561, 9.344, 14.663], [5.352, 4.18, 15.233], [1.793, 0.299, 23.217], [8.342, 5.534, 23.582], [9.708, 2.044, 22.111], [8.462, 10.249, 14.973], [5.896, 2.043, 23.636], [3.088, 9.051, 23.587], [6.986, 8.034, 14.228], [7.701, 2.332, 18.193], [8.642, 3.71, 19.33], [8.29, 0.301, 19.554], [0.352, 1.605, 17.741], [6.779, 9.528, 16.621], [4.224, 7.356, 17.905], [3.025, 0.479, 19.415], [3.044, 3.797, 21.623], [3.093, 5.549, 23.577], [3.091, 2.052, 23.585], [9.71, 5.543, 22.11], [9.21, 0.165, 17.791], [1.459, 7.711, 18.424], [6.472, 7.685, 19.081], [9.706, 9.046, 22.114], [7.042, 0.289, 23.214], [3.969, 9.076, 19.973], [5.9, 5.543, 23.633], [4.46, 5.546, 22.105], [9.652, 5.62, 19.968], [0.322, 3.794, 21.825], [1.5, 5.654, 16.478], [9.111, 9.009, 20.005], [1.798, 3.797, 23.212], [4.456, 9.047, 22.112], [5.895, 9.042, 23.64], [3.043, 0.303, 21.63], [1.347, 0.846, 11.636], [6.261, 1.556, 15.294], [3.398, 5.002, 15.856], [6.453, 6.082, 14.847], [6.734, 6.549, 16.7], [7.261, 5.189, 19.195], [2.63, 7.108, 10.181], [4.205, 2.091, 20.001], [0.584, 6.727, 14.652], [9.276, 7.165, 17.769], [6.367, 9.982, 14.413], [1.731, 9.232, 16.969], [7.203, 7.752, 12.034], [2.348, 8.13, 15.2], [1.252, 0.567, 16.311], [10.486, 0.266, 14.736], [4.195, 3.932, 10.27], [8.959, 6.582, 15.038], [4.396, 6.581, 14.865], [3.633, 7.823, 12.724]]}, "run_times": ["melt and quench of 2 cells with the learned potential PET-MAD, 64 runs (164 atoms): 2,049 to 6,253 s each on 4 vCPUs (AMD EPYC, Intel Xeon).", "r²SCAN relaxation in VASP, 128 runs (164 atoms): 1,185 to 4,456 s each on 16 vCPUs (AMD EPYC, Intel Xeon).", "HSE06 single point in VASP, 4 runs (164 atoms): 1,251 to 1,996 s each on 16 vCPUs (AMD EPYC, Intel Xeon)."]}